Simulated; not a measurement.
{"formula": "YBSe3", "space_group": "P2_1/c", "property": "refractive index and optical absorption", "method": {"name": "r²SCAN by independent particles, moved to HSE06's gap, without excitons, local fields, phonons or spin–orbit coupling", "program": "dft", "known_error": "In our tests on 54 crystals with direct gaps over 1.2 eV, it missed the refractive index measured below the gap by 3% on average, while Abbe numbers were about a quarter too high, and absorption near the edge was often only half the measured."}, "notes": ["Local fields, which are strong in a molecule or a molecular ion, would lower the index most along its bonds, and can halve the birefringence.", "The onsets share the error of HSE06's gap. In our tests on 150 semiconductors to which it gave 1 to 4 eV, HSE06 missed the measured gap by 0.3 eV on average, and was up to about 1 eV too narrow in ionic ones.", "Coordinates of k are in the reciprocal axes of the conventional cell.", "The remaining notes are on the crystal's structure and ground state.", "The gap in r²SCAN is typically 20 to 30% too narrow, by our tests."], "values": {"refractive_index_at_long_wavelengths": 2.66, "electronic_permittivity": 7.1, "refractive_index_at_589_nm": 2.92, "refractive_index_at_589_nm_by_polarisation": {"perpendicular to the bc plane": 2.86, "along b": 2.86, "along c": 3.04}, "birefringence_at_long_wavelengths": 0.125, "birefringence_at_589_nm": 0.18, "abbe_number": null, "onset_of_direct_absorption_at_1_per_μm_eV": 2.46, "onset_above_band_gap_eV": 0.19, "onset_of_direct_absorption_at_10_per_μm_eV": 2.99, "direct_absorption_at_589_nm_per_μm": 0, "efficiency_of_an_ideal_solar_cell_0.5_μm_thick_by_direct_absorption_percent": 11.9}, "structure": {"cell": {"a": 6.595, "b": 7.453, "c": 10.997, "beta": 123.95}, "sites": [["Y", "4e", 0.2046, 0.1284, 0.2469], ["B", "4e", 0.1975, 0.65, 0.0933], ["Se", "4e", 0.0671, 0.1955, 0.9327], ["Se", "4e", 0.2737, 0.6873, 0.9474], ["Se", "4e", 0.3929, 0.0091, 0.7592]], "relaxed_in": "r²SCAN", "starting_structure": "a calculated one from the Alexandria database"}, "ground_state": {"method": "r²SCAN", "program": "dft", "energy_above_hull_meV_per_atom": 80, "magnetic_order": "none"}, "notes_on_the_results": {"notes": ["Every transition is moved up by 0.50 eV, which makes the least direct gap 2.43 eV, as in HSE06. The band gap in HSE06 is 2.27 eV, and without phonons nothing is absorbed between the two.", "The transition across r²SCAN's least direct gap, at a point near k = (0.45, 0, −0.04), is weak: its Kane energy 2|p|²/m is 0.28 eV, as a mean over polarisations. The first transition at that point whose mean Kane energy is 1 eV or more lies 0.97 eV higher.", "Some polarisation reaches 1 per μm at 2.43 eV, and at 2.59 eV all of them do, a spread of 0.16 eV. The first polarisation lies at 9° from c and the last at 21° from a, 68° apart.", "Up to 9 eV, the mean ε₂, smoothed by 0.1 eV, has a peak of 9.4 at 5.2 eV.", "The mean index rises by 0.3181 from 656 to 486 nm, for an Abbe number of 6.0, which doesn't count, since the crystal absorbs at or near those wavelengths.", "Sunlight (AM1.5G) offers 9.4 mA/cm² above the band gap of 2.27 eV, of which a film 500 nm thick on a mirror, with no reflection at its front, absorbs 6.6 by direct transitions. With only the radiative loss of a perfect absorber with that gap, a film's efficiency would be 11.9%."]}, "run_times": {"this_property": ["HSE06 single point with band energies (20 atoms, 24 k-points, bands at 7 k-points): 31 s on 16 vCPUs (AMD EPYC).", "r²SCAN single point with independent-particle optics (20 atoms, 36 k-points, 228 bands, k·p interpolation between the k-points): 81 s on 4 vCPUs (AMD EPYC).", "r²SCAN single point with independent-particle optics (20 atoms, 36 k-points, 1 k-point for the optics, 54 empty bands): 28 s on 4 vCPUs (AMD EPYC).", "Together these used 16 vCPU-minutes."]}}